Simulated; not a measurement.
{"formula": "C11H15N3O5", "space_group": "P2_1", "property": "relaxed structure and formation energy", "method": {"name": "r²SCAN+rVV10", "program": "dft", "known_error": "On molecular and organic crystals with hydrogen in our tests, none with a Hubbard U, it put 14 formation energies 0.1 eV per atom below their measured enthalpies, and made volumes 5% too small, on average. Its competing phases and elements may have used any of our builds. Put on one zero, their energies agreed within 0.13 meV per atom in nine of ten, but about one magnetic run in fifty ended in another state."}, "notes": ["The hull is built from a list of measured and predicted phases of these elements, in the same method. Most of those were relaxed by a learned potential and then loosely by DFT, which in a few left the potential's cell as it was.", "The formation energy leaves out zero-point energy, which matters with so much hydrogen.", "The cohesive energy is relative to free atoms, and not to free molecules.", "An organic compound can lie far above the hull and still keep, since its bonds change only over high barriers.", "The groups are judged by their atoms' distances, and leave out bonds to metals.", "A label such as C1 counts that element's sites, in the structure's order.", "The formation energy is relative to graphite, H₂ molecules, O₂ molecules and N₂ molecules.", "Our list of phases has no other structure of this formula, so none was compared.", "In a crystal of molecules, the gap in r²SCAN+rVV10 was typically 35 to 45% narrower than by G₀W₀ in our tests."], "caution": "Some of these results are doubtful; see the notes after them.", "values": {"formation_energy_eV_per_atom": -0.303, "energy_above_hull_meV_per_atom": 264, "cohesive_energy_eV_per_atom": 4.67, "band_gap_eV": 4.49, "gap_is_direct": false, "least_direct_gap_eV": 4.51, "density_g_per_cm3": 1.45, "volume_Å3_per_atom": 9.05, "magnetic_order": "none", "covalent_groups_of_non_metals_per_formula_unit": {"C11H15N3O5": 1}, "dimensions_of_bonding": 0, "is_polar": true, "nearest_neighbours_Å": {"H–O": 0.98, "C–H": 1.09, "C–O": 1.22, "N–N": 1.3, "C–N": 1.34}, "neighbours": {"C1, C3 and C5": "1 H at 1.09 to 1.10 Å, 1 O at 1.41 to 1.43 Å and 2 C at 1.49 to 1.54 Å", "C2 and C6": "1 N at 1.34 to 1.36 Å and 2 C at 1.39 to 1.49 Å", "C4": "2 H at 1.09 Å (109° apart), 1 N at 1.45 Å and 1 C at 1.52 Å (N–C–C 107°)", "C7": "2 O at 1.22 and 1.33 Å and 1 C at 1.46 Å", "C8": "2 O at 1.41 and 1.46 Å and 2 C at 1.51 and 1.52 Å", "C9 and C11": "3 H at 1.09 Å and 1 C at 1.51 to 1.52 Å", "C10": "3 H at 1.09 Å and 1 O at 1.45 Å", "H1, H2, H3, H4, H6, H7, H8, H9, H10, H11, H12, H13, H14 and H15": "1 C at 1.09 to 1.10 Å", "H5": "1 O at 0.98 Å, facing 1 O at 1.81 Å (O–H···O 157°)", "O1, O4 and O5": "2 C at 1.33 to 1.46 Å (107 to 116° apart)", "O2": "1 C at 1.22 Å", "O3": "1 H at 0.98 Å and 1 C at 1.41 Å", "N1": "2 C at 1.34 and 1.45 Å and 1 N at 1.35 Å", "N2": "2 N at 1.30 and 1.35 Å (107° apart)", "N3": "1 N at 1.30 Å and 1 C at 1.36 Å (N–N–C 109°)"}, "lowest_mixture_of_other_formulas": [{"formula": "(NH4)2CO3·H2O", "space_group": "Pnma", "share_of_atoms": 0.5, "formation_energy_eV_per_atom": -0.855, "structure_is_from": "OQMD"}, {"formula": "C", "share_of_atoms": 0.294}, {"formula": "NH3·H2O", "space_group": "Pbca", "share_of_atoms": 0.206, "formation_energy_eV_per_atom": -0.675}], "energy_above_that_mixture_meV_per_atom": 264}, "structure": {"cell": {"a": 7.991, "b": 7.254, "c": 10.659, "beta": 94.98}, "sites": [["C", "2a", 0.0472, 0, 0.3572], ["C", "2a", 0.024, 0.4633, 0.7745], ["C", "2a", 0.0972, 0.6512, 0.3557], ["C", "2a", 0.1121, 0.6568, 0.2142], ["C", "2a", 0.1471, 0.8347, 0.4156], ["C", "2a", 0.1383, 0.5557, 0.8571], ["C", "2a", 0.2078, 0.7394, 0.8401], ["C", "2a", 0.3326, 0.0706, 0.4077], ["C", "2a", 0.3704, 0.1218, 0.5453], ["C", "2a", 0.3986, 0.9654, 0.9226], ["C", "2a", 0.4627, 0.1401, 0.325], ["H", "2a", 0.067, 0.5299, 0.1691], ["H", "2a", 0.0354, 0.1274, 0.6291], ["H", "2a", 0.0554, 0.5385, 0.5869], ["H", "2a", 0.1348, 0.828, 0.5172], ["H", "2a", 0.1613, 0.392, 0.3833], ["H", "2a", 0.242, 0.6805, 0.1943], ["H", "2a", 0.2858, 0.0509, 0.6042], ["H", "2a", 0.3097, 0.0689, 0.95], ["H", "2a", 0.4289, 0.1003, 0.2273], ["H", "2a", 0.3579, 0.2703, 0.5568], ["H", "2a", 0.4706, 0.2898, 0.3317], ["H", "2a", 0.4296, 0.9916, 0.8267], ["H", "2a", 0.4147, 0.5833, 0.6425], ["H", "2a", 0.4996, 0.0846, 0.5759], ["H", "2a", 0.512, 0.964, 0.9865], ["O", "2a", 0.1688, 0.145, 0.3617], ["O", "2a", 0.1623, 0.8388, 0.7513], ["O", "2a", 0.2008, 0.513, 0.4135], ["O", "2a", 0.3143, 0.8781, 0.3913], ["O", "2a", 0.3253, 0.7843, 0.9314], ["N", "2a", -0.0066, 0.3069, 0.836], ["N", "2a", 0.0832, 0.2995, 0.9493], ["N", "2a", 0.171, 0.4503, 0.9616]], "relaxed_in": "r²SCAN+rVV10", "before_relaxation": {"source": "a measured one from the Crystallography Open Database", "space_group": "P2_1", "cell": {"a": 8.059, "b": 7.38, "c": 10.978, "beta": 96.27}, "sites": [["C", "2a", 0.03, 0, 0.3563], ["C", "2a", 0.0404, 0.4747, 0.775], ["C", "2a", 0.0775, 0.6592, 0.3448], ["C", "2a", 0.0889, 0.6694, 0.2078], ["C", "2a", 0.132, 0.8362, 0.4061], ["C", "2a", 0.147, 0.5753, 0.8556], ["C", "2a", 0.2152, 0.7546, 0.8339], ["C", "2a", 0.3147, 0.0737, 0.3929], ["C", "2a", 0.3827, 0.1198, 0.523], ["C", "2a", 0.3993, 0.9865, 0.9125], ["C", "2a", 0.418, 0.1424, 0.2978], ["H", "2a", 0.0408, 0.5592, 0.1673], ["H", "2a", 0.0417, 0.1356, 0.6425], ["H", "2a", 0.0628, 0.5241, 0.5923], ["H", "2a", 0.1284, 0.8264, 0.497], ["H", "2a", 0.1511, 0.4114, 0.3834], ["H", "2a", 0.207, 0.6864, 0.1926], ["H", "2a", 0.3127, 0.0607, 0.5791], ["H", "2a", 0.3193, 0.0794, 0.9304], ["H", "2a", 0.3633, 0.1099, 0.2174], ["H", "2a", 0.3787, 0.2522, 0.5306], ["H", "2a", 0.424, 0.2737, 0.3054], ["H", "2a", 0.4284, 0.9994, 0.8294], ["H", "2a", 0.4706, 0.5907, 0.6898], ["H", "2a", 0.4987, 0.078, 0.539], ["H", "2a", 0.4999, 0.9947, 0.97], ["O", "2a", 0.1465, 0.1459, 0.3703], ["O", "2a", 0.1759, 0.8426, 0.7422], ["O", "2a", 0.1809, 0.5191, 0.3986], ["O", "2a", 0.2956, 0.8826, 0.3763], ["O", "2a", 0.3253, 0.8091, 0.9267], ["N", "2a", 0.0115, 0.325, 0.8382], ["N", "2a", 0.096, 0.327, 0.9526], ["N", "2a", 0.178, 0.4808, 0.9627]]}}, "measured": ["Measured at 150 K: a = 8.059 Å, b = 7.380 Å, c = 10.978 Å and β = 96.27° (Jenkinson et al., Acta Crystallographica E, 2009; COD 2221139). The relaxed volume is 5.2% smaller. In the measured cell, the relaxed fractional coordinates put the farthest atom 0.65 Å from its measured place."], "notes_on_the_results": {"notes": ["DFT reaches this structure both by itself and after a learned potential has taken the relaxation's first steps. No distortion of lower symmetry was looked for, except any that an order of spins or orbitals brings, so the crystal may be unstable against one.", "The crystal's relaxation moved far from the starting structure.", "Its volume ends 5% smaller than in the measured structure from which it began. The calculation leaves out thermal and zero-point expansion.", "The strongest bonds, judged by their lengths, form separate C₁₁H₁₅O₅N₃ groups, and the shortest contact between those is H–O at 1.81 Å. Between atoms other than H it is O–O at 2.73 Å.", "No moments survive from a start with parallel spins.", "The band gap is indirect, from the zone-boundary point k = (0, 0.5, 0) to Γ. The least direct gap lies at a point near k = (0.03, 0, 0.26). Here k is in the reciprocal axes of the conventional cell."]}, "run_times": {"relaxation_and_ground_state": ["The learned potential PET-MAD, first guess at the structure, which DFT may not use (68 atoms): 46 s on 4 vCPUs (AMD EPYC).", "r²SCAN+rVV10 single point, 2 runs (68 atoms, 18 k-points, spin-polarised): 12 to 18 s each on 16 vCPUs (AMD EPYC).", "r²SCAN+rVV10 relaxation, 5 runs (68 atoms): from 7 s (18 k-points, 2 steps) to 47 s (75 k-points, 2 steps) on 16 vCPUs, summing to 2.3 min.", "r²SCAN+rVV10 single point with band energies, 2 runs (68 atoms, 18 k-points): 39 s (bands at 40 k-points) and 70 s (bands at 69 k-points) on 16 vCPUs (Intel Xeon).", "Together these used 77 vCPU-minutes."]}}